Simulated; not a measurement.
{"formula": "Ag2In2Se3S", "space_group": "C2", "property": "effective masses", "method": {"name": "r²SCAN+rVV10 without spin–orbit coupling or phonons, as the bare bands' conductivity masses, averaged over each edge's carriers at 300 K", "program": "The DFT code and BoltzTraP2 26.3.1"}, "notes": ["A carrier's mass is the harmonic mean over directions.", "The distance to the next band is the least at one k-point, among the states within 0.1 eV of the edge.", "Spin–orbit coupling on its heavy atoms can change the masses markedly.", "The remaining notes are on the crystal's structure and ground state.", "r²SCAN+rVV10 puts Cu's and Ag's filled d levels too high, so such a compound's gap is typically 0.6 to 1.1 eV too narrow, and can close."], "caution": "Some of these results are doubtful; see the notes after them.", "structure": {"cell": {"a": 13.029, "b": 6.138, "c": 5.958, "beta": 117.5}, "sites": [["Ag", "4c", 0.111, 0, 0.8029], ["In", "4c", 0.1269, 0.5097, 0.3717], ["Se", "2a", 0, 0.7655, 0], ["Se", "4c", 0.2399, 0.239, 0.2353], ["S", "2b", 0, 0.2944, 0.5]], "relaxed_in": "r²SCAN+rVV10", "starting_structure": "a calculated one, made by putting other elements into a structure from the Materials Project or the Crystallography Open Database and relaxing it with the learned potential PET-OMat"}, "values": {"electron_mass_mₑ": 0.11, "electron_masses_by_direction_mₑ": {"at 2° from a": 0.094, "at 2° from the normal to the ab plane": 0.12, "along b": 0.12}, "electron_density_of_states_mass_mₑ": 0.1, "effective_density_of_conduction_states_at_300_K_per_cm3": 8.1e+17, "conduction_bottom_at": "Γ", "distance_to_the_next_conduction_band_eV": 1.98, "hole_mass_mₑ": 0.56, "hole_masses_by_direction_mₑ": {"along a": 0.3, "along b": 0.86, "normal to the ab plane": 1.2}, "hole_density_of_states_mass_mₑ": 0.67, "effective_density_of_valence_states_at_300_K_per_cm3": 1.4e+19, "valence_top_at": "Γ", "distance_to_the_next_valence_band_eV": 0.07}, "ground_state": {"method": "r²SCAN+rVV10", "program": "dft", "energy_above_hull_meV_per_atom": 2, "magnetic_order": "none"}, "notes_on_the_results": {"notes": ["The gap of these bands, 0.61 eV, is well under HSE06's with spin–orbit coupling, 1.16, so a light band's mass is probably too light."], "on_the_method": {"known_error": "These bands' gap is far from HSE06's, which our tests don't cover, and a light band's mass can then be off by a factor of two or more."}}, "run_times": {"this_property": ["r²SCAN+rVV10 single point with band energies, 5 runs (8 atoms, 135 k-points): from 16 s (bands at 72 k-points) to 27 s (bands at 320 k-points) on 16 vCPUs (AMD EPYC), summing to 1.9 min.", "r²SCAN+rVV10 single point with band energies (8 atoms, 135 k-points, bands at 5 k-points): 24 s on 4 vCPUs (AMD EPYC).", "BoltzTraP2, band interpolation and Boltzmann transport (8 atoms, 4 bands, 598 irreducible k-points): 36 s on 4 vCPUs (AMD EPYC).", "Together these used 34 vCPU-minutes."]}}